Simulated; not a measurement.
{"formula": "Cu14ZnAl", "space_group": "Amm2", "property": "Bader charges", "method": {"name": "r²SCAN, with Bader's analysis of the density", "program": "our DFT code", "known_error": "In our tests on over 100 crystals, our DFT code's and VASP's mean charges of an element differed by 0.01 e in the median, and by about 0.3 e at most, in perchlorates, where our DFT code's match a calculation with all the electrons."}, "notes": ["Sites are numbered by element in the order of the structure's list, and are given only where an element's atoms differ by 0.05 e or more.", "A Bader charge is not an oxidation state: in a salt it's usually smaller, and in an alloy it also counts how the atoms share the space.", "Our own script averages the atoms' charges, and gives any maximum of the density on a bond between two like atoms of a non-metal or metalloid to those atoms.", "Electrons between the atoms, as in an electride, count as an atom's unless the density has a maximum there."], "structure": {"cell": {"a": 8.316, "b": 5.158, "c": 8.756}, "sites": [["Cu", "2a", 0, 0, 0], ["Cu", "2a", 0, 0, 0.5002], ["Cu", "4c", 0.2475, 0, 0.1696], ["Cu", "4c", 0.248, 0, 0.6701], ["Cu", "4d", 0, 0.25, 0.7502], ["Cu", "4e", 0.5, 0.2497, 0.5911], ["Cu", "8f", 0.2472, 0.2497, 0.9206], ["Zn", "2b", 0.5, 0, 0.342], ["Al", "2b", 0.5, 0, 0.8415]], "relaxed_in": "r²SCAN", "starting_structure": "a calculated one from the Alexandria database"}, "values": {"mean_charges_e": {"Cu": -0.11, "Zn": -0.04, "Al": 1.59}, "charges_of_unlike_sites_e": {"Cu1": -0.01, "Cu2": -0.02, "Cu3": 0.0, "Cu4": -0.12, "Cu5": 0.0, "Cu6": -0.34, "Cu7": -0.15}, "mean_basin_volumes_Å3": {"Cu": 12.0, "Zn": 12.5, "Al": 7.2}}, "ground_state": {"method": "r²SCAN", "program": "our DFT code", "energy_above_hull_meV_per_atom": 24, "magnetic_order": "none"}, "run_times": {"this_property": ["Our DFT code, r²SCAN single point with Bader charges (16 atoms, 1,200 k-points): 2.0 min on 16 vCPUs (Intel Xeon)."]}}